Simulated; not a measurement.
{"formula": "Sr3P6O6N8", "space_group": "P-3", "property": "point defect", "of": {"defect": "N vacancy", "site": ["N", "6g", 0.0275, 0.3302, 0.3942]}, "method": {"name": "DD-RSH-CAM supercell at one k-point, with the atoms held where r²SCAN left them after a search in PBEsol, and corrected for its size", "program": "VASP 6.6.1, with our DFT code for the band gap and the permittivities, and pydefect 0.10.1 for the correction", "known_error": "Seven anion vacancies' levels were 0.2 eV from measured ones on average."}, "notes": ["The remaining notes are on the crystal's structure and ground state.", "The gap in r²SCAN is typically 20 to 30% too narrow, by our tests."], "caution": "Some of these results are doubtful; see the notes after them.", "values": {"host_band_gap_eV": 7.37, "stable_charges": [1, -1, -2, -3], "further_charges_may_be_stable": true, "transition_levels": [{"charges": "+1/-1", "above_valence_band_eV": 4.09, "below_conduction_band_eV": 3.28}, {"charges": "-1/-2", "above_valence_band_eV": 5.42, "below_conduction_band_eV": 1.95}, {"charges": "-2/-3", "above_valence_band_eV": 5.95, "below_conduction_band_eV": 1.42}]}, "structure": {"cell": {"a": 7.312, "c": 6.031}, "sites": [["Sr", "1a", 0, 0, 0], ["Sr", "2d", "1/3", "2/3", 0.1158], ["P", "6g", 0.176, 0.3982, 0.6104], ["O", "6g", 0.0739, 0.3641, 0.8387], ["N", "2d", "1/3", "2/3", 0.58], ["N", "6g", 0.0275, 0.3302, 0.3942]], "relaxed_in": "r²SCAN", "starting_structure": "a measured one from the Crystallography Open Database"}, "ground_state": {"method": "r²SCAN", "program": "our DFT code", "energy_above_hull_meV_per_atom": 0, "magnetic_order": "none"}, "notes_on_the_results": {"notes": ["Charges from +3 to −3 were calculated, in a supercell of 69 atoms whose images lie 9.5 Å apart. There, at one mean-value k-point, away from Γ, VASP relaxed 19 defect structures with PBEsol, and then, with r²SCAN, the best at each charge that the defect held. A relaxation stops, often at its first step in the second functional, once it is predicted to gain under 4 meV more in the first or 8 meV in the second, and that gain is counted. One that runs out of steps may have up to 50 meV left. The size correction (after Kumagai and Oba) uses a static permittivity of 9.9 to 12.9 by axis. Of two sites it is on the one that is lowest at a charge of +3, by 0.98 eV in PBEsol. Its other charges were started only there, and on another site its levels may differ.", "VASP then ran DD-RSH-CAM on five of the defect's structures and on the perfect cell, with the atoms held. Those are the states that were stable in r²SCAN or might become so, and the hybrid hasn't tested any other charge. The valence-band top is the perfect cell's highest level, moved by r²SCAN's step from its k-point to the true top, and the gap of 7.4 eV is DD-RSH-CAM's by our DFT code. DD-RSH-CAM's share of exact exchange falls from 100% at short range to 29% at long range, which is the inverse of the crystal's electronic permittivity, and is half way between at 0.3 Å.", "As the Fermi level rises through the gap, the defect's charge seems to go from +1 to −1, then −2, then −3. (+1/−1) lies 4.09 eV above the valence-band top and 3.28 eV below the conduction-band bottom. It takes more than one electron at once (negative U), and there the charge 0 lies 0.28 eV higher. (−1/−2) lies 5.42 eV above the valence-band top and 1.95 eV below the conduction-band bottom. (−2/−3) lies 5.95 eV above the valence-band top and 1.42 eV below the conduction-band bottom.", "Counting from the valence-band top, the study from r²SCAN's energies, in HSE06's gap of 6.0 eV, has (+1/−1) at 3.14 eV; (−1/−2) at 4.41 eV; (−2/−3) at 5.01 eV. That puts (+1/−1) 2.87 eV, (−1/−2) 1.60 eV and (−2/−3) 1.00 eV below HSE06's conduction-band bottom.", "At a charge of +1, its 2 nearest P (at first 1.60 Å away) move about 0.15 Å inwards. At a charge of −1, its 2 nearest P (at first 1.60 Å away) move about 0.05 Å outwards. At a charge of −2, with one unpaired electron and 57% of the atoms' spin on one P, its 2 nearest P (at first 1.60 Å away) move about 0.05 Å inwards. At a charge of −3, its 2 nearest P (at first 1.60 Å away) move by up to 0.3 Å inwards.", "At a charge of −2, DD-RSH-CAM leaves a force of 0.9 eV/Å, net of any in the perfect cell, on an atom, so that state might gain up to some tenths of an eV by relaxing.", "The study in r²SCAN has these doubts, which the hybrid hasn't tested. With the Fermi level at the valence-band top, O on N's site and a distant vacancy of O together cost 1.5 eV less, so there this vacancy may turn into such a pair. A separate search, for the crystal's doping limits, found this defect lower, with a formation energy at the valence-band top of 19.99 eV at a charge of −4, though perhaps on another site. So a stable charge or a level may be missing or wrong here.", "In the study in r²SCAN, the last electron at a charge of −3 is bound hardly more deeply, if at all, than one that traps itself in the perfect crystal, which gains 1.40 eV with its self-interaction avoided. So it may belong or pass to the host, and that charge may not be stable. In our tests on nine oxides of Zn, Cd or main-group metals, DD-RSH-CAM's gap was always wider than the measured one, by 0.7 eV on average. So this gap may be too wide, and levels may lie nearer one edge or both than is given."]}, "run_times": {"this_property": ["Our DFT code, r²SCAN DFPT permittivity and Born charges with their ground state (23 atoms, 4×4×4 k-mesh, further k-points of its own for the field's response): 27 s on 16 vCPUs (AMD EPYC).", "Our DFT code, RPA@r²SCAN dielectric matrix at one q-point with its ground state (23 atoms, 3 k-points, 1,165 empty bands, 150 eV screening cutoff): 29 s on 16 vCPUs (AMD EPYC).", "Our DFT code, DD-RSH-CAM single point (23 atoms, 3×3×3 k-mesh): 40 s on 16 vCPUs (AMD EPYC).", "Our DFT code, DD-RSH-CAM's screened stand-in single point with band energies (23 atoms, 3×3×3 k-mesh, bands at 2 k-points): 73 s on 16 vCPUs (AMD EPYC).", "Our DFT code, r²SCAN single point (23 atoms, 4×4×4 k-mesh): 12 s on 4 vCPUs (AMD EPYC).", "Our DFT code, HSE06 single point with band energies (23 atoms, 3×3×3 k-mesh, bands at 2 k-points): 49 s on 16 vCPUs (AMD EPYC).", "Our DFT code, r²SCAN single point with band energies (23 atoms, 80 k-points, bands at 4 k-points): 10 s on 4 vCPUs (AMD EPYC).", "Our DFT code, r²SCAN DFPT Γ-point phonons, permittivity and Born charges with their ground state (23 atoms, 4×4×4 k-mesh, further k-points of its own for the field's response): 53 s on 16 vCPUs (AMD EPYC).", "pydefect, finite-size charge corrections, 24 runs: 2 to 3 s each on 4 vCPUs, summing to 56 s.", "Its runs, timed or not, include those on the perfect crystal, and the semilocal search for the defect's structures."]}}